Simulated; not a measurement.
{"formula": "La3Y2Ge3", "space_group": "P6_3/mcm", "property": "relaxed structure and formation energy", "method": {"name": "r²SCAN", "program": "dft", "known_error": "On alloys and other crystals with few anions or none in our tests, it missed measured formation enthalpies by 0.05 eV per atom and volumes by 1.5% on average. Its competing phases and elements may have used any of our builds. Put on one zero, their energies agreed within 0.13 meV per atom in nine of ten, but about one magnetic run in fifty ended in another state."}, "notes": ["A learned potential took the relaxation's first steps, and DFT finished it. No distortion of lower symmetry was looked for, except any that an order of spins or orbitals brings, so the crystal may be unstable against one.", "The hull is built from a list of measured and predicted phases of these elements, in the same method. Most of those were relaxed by a learned potential and then loosely by DFT, which in a few left the potential's cell as it was.", "In our tests the cohesive energies of 22 transition metals missed by 0.4 eV per atom on average, and a compound carries its elements' errors in proportion.", "The states at the Fermi level are averaged over about 0.1 eV.", "The formation energy is relative to double hcp La, hcp Y (ferromagnetic in r²SCAN, unlike the real metal; the moments lower that metal by about 40 meV per Y atom) and diamond Ge.", "Our list of phases has no other structure of this formula, so none was compared."], "caution": "Some of these results are doubtful; see the notes after them.", "values": {"formation_energy_eV_per_atom": -0.836, "energy_above_hull_meV_per_atom": 50, "cohesive_energy_eV_per_atom": 4.79, "band_gap_eV": 0.0, "states_at_fermi_level_per_eV_per_atom": 0.6, "unenhanced_sommerfeld_coefficient_mJ_per_K2_per_mol_of_atoms": 1.43, "density_g_per_cm3": 5.95, "volume_Å3_per_atom": 28.36, "magnetic_order": "ferromagnetic", "kind_of_order_is_decided_in_this_method": false, "net_moment_μB_per_formula_unit": 2.45, "dimensions_of_bonding": 3, "is_polar": false, "nearest_neighbours_Å": {"La–Ge": 3.07, "Y–Ge": 3.2}, "neighbours": {"La": "5 Ge (2 at 3.07, 1 at 3.12 and 2 at 3.52 Å), 4 Y at 3.74 Å and 6 La (2 at 3.98 and 4 at 4.03 Å)", "Y": "6 Ge at 3.20 Å, 2 Y at 3.31 Å and 6 La at 3.74 Å", "Ge": "5 La (2 at 3.07, 1 at 3.12 and 2 at 3.52 Å) and 4 Y at 3.20 Å"}, "shortest_distances_of_other_pairs_Å": {"Ge–Ge": 3.83}, "lowest_mixture_of_other_formulas": [{"formula": "Y5Ge3", "space_group": "P6_3/mcm", "share_of_atoms": 0.4, "formation_energy_eV_per_atom": -0.927, "structure_is_from": "the Materials Project"}, {"formula": "La4Ge3", "space_group": "I-43d", "share_of_atoms": 0.35, "formation_energy_eV_per_atom": -0.974, "structure_is_by_analogy": true}, {"formula": "La7Ge3", "space_group": "P6_3mc", "share_of_atoms": 0.25, "formation_energy_eV_per_atom": -0.696, "structure_is_from": "Alexandria"}], "energy_above_that_mixture_meV_per_atom": 50}, "structure": {"cell": {"a": 8.897, "c": 6.621}, "sites": [["La", "6g", 0.2583, 0, 0.25], ["Y", "4d", "1/3", "2/3", 0], ["Ge", "6g", 0.6087, 0, 0.25]], "relaxed_in": "r²SCAN", "before_relaxation": {"source": "a guess, made by putting other elements into a known structure and scaling its cell", "space_group": "P6_3/mcm", "cell": {"a": 8.954, "c": 6.477}, "sites": [["La", "6g", 0.2459, 0, 0.25], ["Y", "4d", "1/3", "2/3", 0], ["Ge", "6g", 0.6024, 0, 0.25]]}}, "notes_on_the_results": {"notes": ["The magnetic order is undecided, since the lowest states are too close to rank with confidence. DFT often gives a metal weak moments that the real one lacks, so this one's may not be real."]}, "run_times": {"relaxation_and_ground_state": ["The learned potential PET-MAD, first guess at the structure, which DFT may not use (16 atoms): 15 s on 4 vCPUs (AMD EPYC).", "r²SCAN single point, 2 runs (16 atoms): 20 s (150 k-points, light settings) and 29 s (36 k-points, spin-polarised) on 4 vCPUs (Intel Xeon).", "r²SCAN single point, 53 runs (spin-polarised): from 9 s to 4.6 min (both of those: 16 atoms, 150 k-points, light settings) on 16 vCPUs, summing to 56 min.", "r²SCAN relaxation, 2 runs (spin-polarised): 69 s (16 atoms, 150 k-points, 10 steps) and 1.9 min (32 atoms, 144 k-points, 4 steps) on 16 vCPUs (AMD EPYC).", "r²SCAN single point with band energies (16 atoms, 288 k-points, bands at 68 k-points, spin-polarised): 39 s on 16 vCPUs (AMD EPYC).", "Together these used 16 vCPU-hours."]}}